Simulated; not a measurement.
{"formula": "PdAu2Ga3", "space_group": "Pmc2_1", "property": "orbital make-up of the electronic states", "method": {"name": "r²SCAN, with Löwdin's projections of the states", "program": "our DFT code", "known_error": "In our tests on 61 crystals, our DFT code and VASP agreed within 0.05 eV on a centre and 1 point on a share nine times in ten, but another choice of orbitals often changes a share by 10 to 60% of itself, and typically moves a centre by 0.1 eV, or by 0.3 for an early metal's d and 0.7 for a metal's p."}, "notes": ["Our DFT code projects the states on free atoms' orbitals, made orthogonal by Löwdin's method, and our own script averages over energy, so counts and shares are approximate.", "A shell's centre is the mean energy of the middle 80% of its filled states, over all its element's atoms, and its marks are the means around their 10% and 90% points. Its count includes its share of the bonds, so a formally empty shell has one too.", "Energies are from the Fermi level, and states are counted down to −12 eV, or −17 for Ga 4s and Ga 4p. A shell may have gaps between its marks, so its centre is a mean and needn't be a level. Weight in a distant band can pull a mark far out, and the centre too.", "Densities of states are of both spins, and are converged to about 5%, except beside narrow peaks and in dips. Those at the Fermi level are averaged over about 0.1 eV, so beside a steep edge they take in its tail.", "The rest of the states lies in shells that aren't named, such as most elements' outer s, or in no orbital, as between the atoms. Most metals' empty p shells aren't projected on, so their neighbours' counts and shares take in part of that weight.", "These states are calculated without spin–orbit coupling, which would split Au 5d."], "structure": {"cell": {"a": 3.702, "b": 9.278, "c": 5.856}, "sites": [["Pd", "2a", 0, 0.1058, 0], ["Au", "2a", 0, 0.208, 0.4891], ["Au", "2b", 0.5, 0.4582, 0.507], ["Ga", "2a", 0, 0.3746, 0.8374], ["Ga", "2b", 0.5, 0.0521, 0.6961], ["Ga", "2b", 0.5, 0.2711, 0.1698]], "relaxed_in": "r²SCAN", "starting_structure": "a calculated one from the Alexandria database"}, "values": {"filled_shells": {"Pd 4d": {"electrons_per_atom": 9.3, "centre_eV": -3.89, "lower_mark_eV": -5.8, "upper_mark_eV": -2.3}, "Au 5d": {"electrons_per_atom": 9.6, "centre_eV": -5.35, "lower_mark_eV": -6.9, "upper_mark_eV": -3.6}, "Ga 4s": {"electrons_per_atom": 1.2, "centre_eV": -6.74, "lower_mark_eV": -9.9, "upper_mark_eV": -1.5}, "Ga 4p": {"electrons_per_atom": 2.1, "centre_eV": -4.21, "lower_mark_eV": -8.5, "upper_mark_eV": -0.8}}, "states_at_the_fermi_level_per_eV_per_atom": 0.21, "mean_states_per_eV_per_atom_in_ranges_from_the_fermi_level": {"−1.5 to 0 eV": 0.29, "−0.3 to 0 eV": 0.21, "0 to 0.3 eV": 0.21, "0 to 1.5 eV": 0.3}, "shares_at_the_fermi_level_percent": {"Ga 4p": 53, "Ga 4s": 16, "Pd 4d": 10, "Au 5d": 10, "the rest": 11}, "states_at_the_fermi_level_per_eV_per_atom_of_its_element": {"Pd 4d": 0.13, "Au 5d": 0.062, "Ga 4s": 0.068, "Ga 4p": 0.22}}, "ground_state": {"method": "r²SCAN", "program": "our DFT code", "energy_above_hull_meV_per_atom": 30, "magnetic_order": "none"}, "notes_on_the_results": {"notes": ["Within 1.5 eV of the Fermi level the density of states, per eV and atom and averaged over about 0.1 eV, is highest (0.42) at +0.95 eV. Within 1.5 eV of the Fermi level it is lowest (0.19) at +0.35 eV."]}, "run_times": {"this_property": ["Our DFT code, r²SCAN single point with density of states (12 atoms, 240 k-points, 1,386-point k-mesh for the density of states): 65 s on 16 vCPUs (AMD EPYC)."]}}